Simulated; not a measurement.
{"series": "Water molecules in amorphous Ga–Zn oxide (Ga:Zn = 1:1)", "what_changes": "the site", "about": "These values are gathered from the members' own records, and the series may have further members that aren't given here. A pair of members is compared in the methods that have both. The methods disagree on it if two put it in opposite orders, each by more than any stated margin, and it's otherwise too close to tell if one is within that margin. Signs are counted likewise. A percentage is null where the mean size is within the margin. Agreement between methods doesn't show that they're right.", "quantities": [{"quantity": "the formation energy at charge 0, as two hydroxyls, in eV", "methods_and_checks": ["Plane-wave PAW DFT in our DFT code, in periodic amorphous cells of about 72 metal atoms that a learned potential quenched and r²SCAN relaxed. r²SCAN found the structures, and the hybrids are single points there. DD-PBE0 has 1/ε∞ of exact exchange, and HISS is a double range-separated hybrid. Each site is an O that was chosen beside its cell's widest void. \"HSE06, relaxed\" is no single point, but has each structure converged again in HSE06. At each charge DFT relaxed starting structures about the site. Where a first round of those gave a form of the wanted sort, with an even number of electrons, a learned potential proposed more. The lowest form of that sort was taken, which needn't be the lowest in the cell. Where hops were searched, it then settled, step by step, into any lower minimum that it reaches with its charge kept, either over less than 0.2 eV or, if that minimum is no hop away, by a way no higher than its lowest hop. The film wasn't annealed about it. Only the neutral molecule was searched, whole or split into two hydroxyls. For those, each H in turn was also tried on every O within 6 Å of the chosen one, so they needn't be neighbours. The first starts lay within about 3.5 Å of the chosen O, and were followed wherever they relaxed to. No dispersion correction was added, which would lower a molecule's energy in the film. Its turning and rattling are treated as harmonic vibrations, which is crude in a wide void. A formation energy counts from the free molecule at rest. A site that has no such form, as one that traps nothing, has no value. At 30 sites of ten such defects in three compositions, r²SCAN's search was repeated with up to twice the starts and other random shakes. Of their 55 forms, 51 kept their energy within 0.05 eV. The other four differed by 0.3 to 0.5 eV (20 to 35% of r²SCAN's mean gap), two each way, so a search can miss a lower form. In cells four times as large, relaxed again in r²SCAN at the lower cutoff and with no new search, 55 formation energies moved by 0.13 eV, and 39 levels by 0.12 (root mean squares; both about 9% of that gap). Those of charged added O, of two holes and of two trapped electrons moved by up to 0.5. At the same structures, 16 r²SCAN levels differed in VASP by 0.04 eV, and 47 formation energies by 0.08 (root mean squares; 3 and 6% of that gap). No energy or level of this defect in an amorphous film was compared with a measurement, so those and their trends with composition are unchecked. In crystals, the enthalpies of making Zn(OH)₂, GaOOH and In(OH)₃ from their metals' oxides and water vapour were compared with measured ones, at 298 K and with r²SCAN's harmonic modes. HSE06's were 20% off (0.14 eV for each H₂O; a root mean square), within our bar of 0.2 eV, DD-PBE0's 19%, HISS's 18% and r²SCAN's 6%. HSE06's changes between metals were off by 97% of the measured changes (0.2 eV), which misses our bar of 50%, mostly as it binds GaOOH's water too weakly. The other hybrids' were about as far off, and r²SCAN's by 25%."], "members": [{"member": "cell 1, site 121", "r²SCAN": -0.6, "HSE06": -0.29, "DD-PBE0": -0.36, "HISS": -0.47, "HSE06, relaxed": -0.29}, {"member": "cell 2, site 75", "r²SCAN": -1.71, "HSE06": -1.39, "DD-PBE0": -1.49, "HISS": -1.62, "HSE06, relaxed": -1.39}, {"member": "cell 3, site 139", "r²SCAN": -1.2, "HSE06": -0.86, "DD-PBE0": -0.92, "HISS": -0.95, "HSE06, relaxed": -0.86}, {"member": "cell 4, site 159", "r²SCAN": -1.53, "HSE06": -1.22, "DD-PBE0": -1.3, "HISS": -1.5, "HSE06, relaxed": -1.22}, {"member": "cell 5, site 101", "r²SCAN": -1.02, "HSE06": -0.77, "DD-PBE0": -0.85, "HISS": -0.94, "HSE06, relaxed": -0.77}, {"member": "cell 6, site 73", "r²SCAN": -0.59, "HSE06": -0.25, "DD-PBE0": -0.29, "HISS": -0.33, "HSE06, relaxed": -0.25}, {"member": "cell 7, site 116", "r²SCAN": -0.74, "HSE06": -0.47, "DD-PBE0": -0.54, "HISS": -0.65, "HSE06, relaxed": -0.47}, {"member": "cell 8, site 145", "r²SCAN": -0.62, "HSE06": -0.27, "DD-PBE0": -0.31, "HISS": -0.31, "HSE06, relaxed": -0.27}], "agreement": {"margin": 0.05, "all methods": {"on_each_member's_sign": {"agree": 8, "disagree": 0}, "on_each_pair's_order": {"agree": 24, "disagree": 0, "too_close_to_tell": 4}}, "HSE06 against r²SCAN": {"on_each_member's_sign": {"agree": 8, "disagree": 0}, "on_each_pair's_order": {"agree": 25, "disagree": 0, "too_close_to_tell": 3}, "mean_difference": 0.311, "mean_absolute_difference_as_percent_of_the_mean_size": 31.1, "mean_absolute_difference_in_changes_between_members_as_percent_of_their_mean_size": 7.9}, "DD-PBE0 against r²SCAN": {"on_each_member's_sign": {"agree": 8, "disagree": 0}, "on_each_pair's_order": {"agree": 25, "disagree": 0, "too_close_to_tell": 3}, "mean_difference": 0.244, "mean_absolute_difference_as_percent_of_the_mean_size": 24.3, "mean_absolute_difference_in_changes_between_members_as_percent_of_their_mean_size": 11.5}, "HISS against r²SCAN": {"on_each_member's_sign": {"agree": 8, "disagree": 0}, "on_each_pair's_order": {"agree": 24, "disagree": 0, "too_close_to_tell": 4}, "mean_difference": 0.155, "mean_absolute_difference_as_percent_of_the_mean_size": 15.5, "mean_absolute_difference_in_changes_between_members_as_percent_of_their_mean_size": 23.3}, "HSE06, relaxed against r²SCAN": {"on_each_member's_sign": {"agree": 8, "disagree": 0}, "on_each_pair's_order": {"agree": 25, "disagree": 0, "too_close_to_tell": 3}, "mean_difference": 0.311, "mean_absolute_difference_as_percent_of_the_mean_size": 31.1, "mean_absolute_difference_in_changes_between_members_as_percent_of_their_mean_size": 7.9}}}, {"quantity": "the formation energy at charge 0, as a whole molecule, in eV", "methods_and_checks": ["Plane-wave PAW DFT in our DFT code, in periodic amorphous cells of about 72 metal atoms that a learned potential quenched and r²SCAN relaxed. r²SCAN found the structures, and the hybrids are single points there. DD-PBE0 has 1/ε∞ of exact exchange, and HISS is a double range-separated hybrid. Each site is an O that was chosen beside its cell's widest void. \"HSE06, relaxed\" is no single point, but has each structure converged again in HSE06. At each charge DFT relaxed starting structures about the site. Where a first round of those gave a form of the wanted sort, with an even number of electrons, a learned potential proposed more. The lowest form of that sort was taken, which needn't be the lowest in the cell. Where hops were searched, it then settled, step by step, into any lower minimum that it reaches with its charge kept, either over less than 0.2 eV or, if that minimum is no hop away, by a way no higher than its lowest hop. The film wasn't annealed about it. Only the neutral molecule was searched, whole or split into two hydroxyls. For those, each H in turn was also tried on every O within 6 Å of the chosen one, so they needn't be neighbours. The first starts lay within about 3.5 Å of the chosen O, and were followed wherever they relaxed to. No dispersion correction was added, which would lower a molecule's energy in the film. Its turning and rattling are treated as harmonic vibrations, which is crude in a wide void. A formation energy counts from the free molecule at rest. A site that has no such form, as one that traps nothing, has no value. At 30 sites of ten such defects in three compositions, r²SCAN's search was repeated with up to twice the starts and other random shakes. Of their 55 forms, 51 kept their energy within 0.05 eV. The other four differed by 0.3 to 0.5 eV (20 to 35% of r²SCAN's mean gap), two each way, so a search can miss a lower form. In cells four times as large, relaxed again in r²SCAN at the lower cutoff and with no new search, 55 formation energies moved by 0.13 eV, and 39 levels by 0.12 (root mean squares; both about 9% of that gap). Those of charged added O, of two holes and of two trapped electrons moved by up to 0.5. At the same structures, 16 r²SCAN levels differed in VASP by 0.04 eV, and 47 formation energies by 0.08 (root mean squares; 3 and 6% of that gap). No energy or level of this defect in an amorphous film was compared with a measurement, so those and their trends with composition are unchecked. In crystals, the enthalpies of making Zn(OH)₂, GaOOH and In(OH)₃ from their metals' oxides and water vapour were compared with measured ones, at 298 K and with r²SCAN's harmonic modes. HSE06's were 20% off (0.14 eV for each H₂O; a root mean square), within our bar of 0.2 eV, DD-PBE0's 19%, HISS's 18% and r²SCAN's 6%. HSE06's changes between metals were off by 97% of the measured changes (0.2 eV), which misses our bar of 50%, mostly as it binds GaOOH's water too weakly. The other hybrids' were about as far off, and r²SCAN's by 25%."], "members": [{"member": "cell 1, site 121", "r²SCAN": -0.49, "HSE06": -0.15, "DD-PBE0": -0.2, "HISS": -0.24, "HSE06, relaxed": -0.16}, {"member": "cell 2, site 75", "r²SCAN": -0.92, "HSE06": -0.54, "DD-PBE0": -0.57, "HISS": -0.62, "HSE06, relaxed": -0.55}, {"member": "cell 3, site 139", "r²SCAN": -0.76, "HSE06": -0.48, "DD-PBE0": -0.53, "HISS": -0.63, "HSE06, relaxed": -0.48}, {"member": "cell 4, site 159", "r²SCAN": -0.82, "HSE06": -0.48, "DD-PBE0": -0.49, "HISS": -0.5, "HSE06, relaxed": -0.48}, {"member": "cell 5, site 101", "r²SCAN": -0.83, "HSE06": -0.51, "DD-PBE0": -0.54, "HISS": -0.58, "HSE06, relaxed": -0.51}, {"member": "cell 6, site 73", "r²SCAN": -0.33, "HSE06": -0.03, "DD-PBE0": -0.09, "HISS": -0.18, "HSE06, relaxed": -0.03}, {"member": "cell 7, site 116", "r²SCAN": -0.71, "HSE06": -0.42, "DD-PBE0": -0.48, "HISS": -0.57, "HSE06, relaxed": -0.42}, {"member": "cell 8, site 145", "r²SCAN": -0.44, "HSE06": -0.12, "DD-PBE0": -0.17, "HISS": -0.19, "HSE06, relaxed": -0.12}], "agreement": {"margin": 0.05, "all methods": {"on_each_member's_sign": {"agree": 7, "disagree": 0, "too_close_to_tell": 1}, "on_each_pair's_order": {"agree": 17, "disagree": 2, "too_close_to_tell": 9}}, "HSE06 against r²SCAN": {"on_each_member's_sign": {"agree": 7, "disagree": 0, "too_close_to_tell": 1}, "on_each_pair's_order": {"agree": 22, "disagree": 0, "too_close_to_tell": 6}, "mean_difference": 0.321, "mean_absolute_difference_as_percent_of_the_mean_size": 48.5, "mean_absolute_difference_in_changes_between_members_as_percent_of_their_mean_size": 15.0}, "DD-PBE0 against r²SCAN": {"on_each_member's_sign": {"agree": 8, "disagree": 0}, "on_each_pair's_order": {"agree": 20, "disagree": 0, "too_close_to_tell": 8}, "mean_difference": 0.279, "mean_absolute_difference_as_percent_of_the_mean_size": 42.1, "mean_absolute_difference_in_changes_between_members_as_percent_of_their_mean_size": 21.2}, "HISS against r²SCAN": {"on_each_member's_sign": {"agree": 8, "disagree": 0}, "on_each_pair's_order": {"agree": 17, "disagree": 2, "too_close_to_tell": 9}, "mean_difference": 0.224, "mean_absolute_difference_as_percent_of_the_mean_size": 33.8, "mean_absolute_difference_in_changes_between_members_as_percent_of_their_mean_size": 34.1}, "HSE06, relaxed against r²SCAN": {"on_each_member's_sign": {"agree": 7, "disagree": 0, "too_close_to_tell": 1}, "on_each_pair's_order": {"agree": 22, "disagree": 0, "too_close_to_tell": 6}, "mean_difference": 0.319, "mean_absolute_difference_as_percent_of_the_mean_size": 48.1, "mean_absolute_difference_in_changes_between_members_as_percent_of_their_mean_size": 13.6}}}, {"quantity": "the energy of the lowest two hydroxyls over the lowest whole molecule's, in eV", "methods_and_checks": ["Plane-wave PAW DFT in our DFT code, in periodic amorphous cells of about 72 metal atoms that a learned potential quenched and r²SCAN relaxed. r²SCAN found the structures, and the hybrids are single points there. DD-PBE0 has 1/ε∞ of exact exchange, and HISS is a double range-separated hybrid. Each site is an O that was chosen beside its cell's widest void. \"HSE06, relaxed\" is no single point, but has each structure converged again in HSE06. At each charge DFT relaxed starting structures about the site. Where a first round of those gave a form of the wanted sort, with an even number of electrons, a learned potential proposed more. The lowest form of that sort was taken, which needn't be the lowest in the cell. Where hops were searched, it then settled, step by step, into any lower minimum that it reaches with its charge kept, either over less than 0.2 eV or, if that minimum is no hop away, by a way no higher than its lowest hop. The film wasn't annealed about it. Only the neutral molecule was searched, whole or split into two hydroxyls. For those, each H in turn was also tried on every O within 6 Å of the chosen one, so they needn't be neighbours. The first starts lay within about 3.5 Å of the chosen O, and were followed wherever they relaxed to. No dispersion correction was added, which would lower a molecule's energy in the film. Its turning and rattling are treated as harmonic vibrations, which is crude in a wide void. A formation energy counts from the free molecule at rest. A site that has no such form, as one that traps nothing, has no value. At 30 sites of ten such defects in three compositions, r²SCAN's search was repeated with up to twice the starts and other random shakes. Of their 55 forms, 51 kept their energy within 0.05 eV. The other four differed by 0.3 to 0.5 eV (20 to 35% of r²SCAN's mean gap), two each way, so a search can miss a lower form. In cells four times as large, relaxed again in r²SCAN at the lower cutoff and with no new search, 55 formation energies moved by 0.13 eV, and 39 levels by 0.12 (root mean squares; both about 9% of that gap). Those of charged added O, of two holes and of two trapped electrons moved by up to 0.5. At the same structures, 16 r²SCAN levels differed in VASP by 0.04 eV, and 47 formation energies by 0.08 (root mean squares; 3 and 6% of that gap). No energy or level of this defect in an amorphous film was compared with a measurement, so those and their trends with composition are unchecked. In crystals, the enthalpies of making Zn(OH)₂, GaOOH and In(OH)₃ from their metals' oxides and water vapour were compared with measured ones, at 298 K and with r²SCAN's harmonic modes. HSE06's were 20% off (0.14 eV for each H₂O; a root mean square), within our bar of 0.2 eV, DD-PBE0's 19%, HISS's 18% and r²SCAN's 6%. HSE06's changes between metals were off by 97% of the measured changes (0.2 eV), which misses our bar of 50%, mostly as it binds GaOOH's water too weakly. The other hybrids' were about as far off, and r²SCAN's by 25%."], "members": [{"member": "cell 1, site 121", "r²SCAN": -0.12, "HSE06": -0.13, "DD-PBE0": -0.17, "HISS": -0.23, "HSE06, relaxed": -0.13}, {"member": "cell 2, site 75", "r²SCAN": -0.79, "HSE06": -0.85, "DD-PBE0": -0.92, "HISS": -1.0, "HSE06, relaxed": -0.85}, {"member": "cell 3, site 139", "r²SCAN": -0.44, "HSE06": -0.38, "DD-PBE0": -0.39, "HISS": -0.32, "HSE06, relaxed": -0.38}, {"member": "cell 4, site 159", "r²SCAN": -0.71, "HSE06": -0.74, "DD-PBE0": -0.81, "HISS": -0.99, "HSE06, relaxed": -0.74}, {"member": "cell 5, site 101", "r²SCAN": -0.19, "HSE06": -0.26, "DD-PBE0": -0.31, "HISS": -0.36, "HSE06, relaxed": -0.26}, {"member": "cell 6, site 73", "r²SCAN": -0.26, "HSE06": -0.22, "DD-PBE0": -0.19, "HISS": -0.15, "HSE06, relaxed": -0.22}, {"member": "cell 7, site 116", "r²SCAN": -0.02, "HSE06": -0.05, "DD-PBE0": -0.06, "HISS": -0.08, "HSE06, relaxed": -0.05}, {"member": "cell 8, site 145", "r²SCAN": -0.17, "HSE06": -0.15, "DD-PBE0": -0.13, "HISS": -0.12, "HSE06, relaxed": -0.15}], "agreement": {"margin": 0.05, "all methods": {"on_each_member's_sign": {"agree": 7, "disagree": 0, "too_close_to_tell": 1}, "on_each_pair's_order": {"agree": 20, "disagree": 2, "too_close_to_tell": 6}}, "HSE06 against r²SCAN": {"on_each_member's_sign": {"agree": 7, "disagree": 0, "too_close_to_tell": 1}, "on_each_pair's_order": {"agree": 25, "disagree": 0, "too_close_to_tell": 3}, "mean_difference": -0.01, "mean_absolute_difference_as_percent_of_the_mean_size": 11.9, "mean_absolute_difference_in_changes_between_members_as_percent_of_their_mean_size": 17.1}, "DD-PBE0 against r²SCAN": {"on_each_member's_sign": {"agree": 7, "disagree": 0, "too_close_to_tell": 1}, "on_each_pair's_order": {"agree": 24, "disagree": 1, "too_close_to_tell": 3}, "mean_difference": -0.035, "mean_absolute_difference_as_percent_of_the_mean_size": 22.2, "mean_absolute_difference_in_changes_between_members_as_percent_of_their_mean_size": 29.1}, "HISS against r²SCAN": {"on_each_member's_sign": {"agree": 7, "disagree": 0, "too_close_to_tell": 1}, "on_each_pair's_order": {"agree": 20, "disagree": 2, "too_close_to_tell": 6}, "mean_difference": -0.0687, "mean_absolute_difference_as_percent_of_the_mean_size": 41.1, "mean_absolute_difference_in_changes_between_members_as_percent_of_their_mean_size": 55.4}, "HSE06, relaxed against r²SCAN": {"on_each_member's_sign": {"agree": 7, "disagree": 0, "too_close_to_tell": 1}, "on_each_pair's_order": {"agree": 25, "disagree": 0, "too_close_to_tell": 3}, "mean_difference": -0.01, "mean_absolute_difference_as_percent_of_the_mean_size": 11.9, "mean_absolute_difference_in_changes_between_members_as_percent_of_their_mean_size": 17.1}}}]}